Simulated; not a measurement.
{"formula": "GeAsP", "space_group": "P1", "property": "band gap", "method": {"name": "HSE06, without phonons or spin–orbit coupling, but for the values that name the coupling", "program": "dft", "known_error": "In our tests on 27 semiconductors to which it gave under 1 eV, HSE06 missed the measured gap by 0.2 eV on average."}, "notes": ["HSE06's band edges were sought on its k-mesh, at points where the ground state's bands lie at or near their edges, and where its own levels pointed to a narrower gap. So a place that symmetry doesn't fix is usually taken from those bands, and is only rough.", "Coordinates of k are in the reciprocal axes of the conventional cell."], "structure": {"cell": {"a": 5.039, "b": 5.047, "c": 5.264, "alpha": 89.6, "beta": 89.55, "gamma": 89.56}, "sites": [["Ge", "1a", 0, 0, 0], ["Ge", "1a", 0.1614, 0.3398, 0.3006], ["As", "1a", 0.3354, 0.8219, 0.7036], ["As", "1a", 0.6682, 0.1746, 0.7043], ["P", "1a", 0.4981, 0.4974, 0.9907], ["P", "1a", 0.8096, 0.6591, 0.2355]], "relaxed_in": "r²SCAN+rVV10", "starting_structure": "a calculated one from the Alexandria database"}, "values": {"band_gap_eV": 0.67, "gap_type": "indirect", "valence_top_at": "near k = (0.01, −0.21, 0.04)", "conduction_bottom_at": "near k = (0.25, 0.29, 0)", "least_direct_gap_eV": 1.12, "least_direct_gap_at": "near k = (0.02, 0.22, −0.03)", "band_gap_with_spin_orbit_eV": 0.65}, "ground_state": {"method": "r²SCAN+rVV10", "program": "dft", "energy_above_hull_meV_per_atom": 97, "band_gap_eV": 0.39, "magnetic_order": "none"}, "notes_on_the_results": {"notes": ["The gap with spin–orbit coupling is HSE06's, less the 0.02 eV that the coupling takes from the gap in r²SCAN on this structure."]}, "run_times": {"this_property": ["HSE06 single point with band energies (6 atoms, 108 k-points, bands at 11 k-points): 32 s on 16 vCPUs (AMD EPYC).", "r²SCAN single point, 2 runs (6 atoms): 5 s (90 k-points) and 11 s (288 k-points) on 4 vCPUs (AMD EPYC).", "r²SCAN single point with band energies (6 atoms, 180 k-points, bands at 456 k-points): 12 s on 16 vCPUs (AMD EPYC).", "r²SCAN single point with band energies, 3 runs (6 atoms, 180 k-points): from 7 s (bands at 15 k-points) to 9 s (bands at 30 k-points) on 4 vCPUs (AMD EPYC), summing to 25 s.", "r²SCAN+SOC single point with band energies (6 atoms, 108 k-points, with a search for the band edges over many further k-points): 20 s on 16 vCPUs (AMD EPYC).", "Together these used 20 vCPU-minutes.", "Of these, the runs added for a study of the band edges with spin–orbit coupling (methods run: r²SCAN, r²SCAN+SOC) used 11 vCPU-minutes.", "A calculation may also rest on runs that weren't added for it."]}}